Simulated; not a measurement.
{"material": "amorphous SiO₂/largely crystalline HfO₂ with an oxide layer of 75% Tl and 25% Lu", "family": "dipole layers between amorphous silica and largely crystalline hafnia", "design": {"dopant": "Tl", "codopant": "Lu", "share": 25}, "added_cations_1e14_per_cm2": {"Lu": 1.81, "Tl": 5.44}, "method": "Learned potentials made this structure. NEP89 quenched the two films, and PET-MAD relaxed them, and then, with every mass set to 25 u, melted the middle of the stack at 5000 K, held it at 3200 K for 4.5 ps, cooled it to 1400 K in 9 ps and then to 100 K, and relaxed it. r²SCAN at 500 eV (PAW, Γ point, dipole correction) then relaxed it for up to 12 steps, towards 0.12 eV/Å. Atoms tagged 0 stayed where the potentials put them, and those tagged 2 moved as one body. The undoped stacks' and crystalline oxides' values were calculated beforehand in the DFT code, with the same PAW files. A threshold shift is the vacuum step of a blank, which is the same stack with a layer of HfO₂, less this stack's.", "check_against_measurements": "This method missed its check: for six elements, differences between mean shifts were 0.32 V off, where 0.25 was allowed and predicting no change gives 0.44. That supports a large change's direction, and not its size. The other quantities are unchecked. No measured shift was compared for Lu. No measured shift was compared for Tl.", "limits": "There is no silicon channel, gate metal or fixed charge, and the layer was put at the interface by hand. The potentials have no explicit long-range electrostatics. PET-MAD's energies favour large dipoles more than r²SCAN's do, so it probably exaggerates differences between layers. The slab's free faces can set its gap. The melt's height is fixed by an assumed volume for each oxide, which the added thickness mostly repeats.", "note": "This is one small glass. Its step scatters from glass to glass by 0.6 to 1.2 V, depending on the layer, so only the mean of many is a prediction. A state's shares are as the DFT code divides it among the atoms, and another division would give other shares.", "zero_of_the_shifts": "The blank only adds HfO₂ to HfO₂, which should shift nothing, yet its vacuum step lies 0.26 ± 0.05 V from that of the stack with no layer, for an unknown cause. So the zero of these shifts is unsure by about that much, and those from the blank were mostly more negative than the measured ones.", "threshold_shift_of_all_cells_V": {"mean": -0.872, "standard_error": 0.071, "cells": 125, "mean_from_the_stack_with_no_layer": -0.607}, "r2SCAN": {"vacuum_step_hafnia_less_silica_eV": -1.469, "slab_gap_eV": 2.894, "highest_filled_state_shares": {"O": 0.58, "Si": 0.03, "Hf": 0.0, "Tl": 0.38, "Lu": 0.01}, "lowest_empty_state_shares": {"O": 0.29, "Si": 0.01, "Hf": 0.02, "Tl": 0.67, "Lu": 0.0}, "threshold_shift_V": 0.367, "largest_force_left_eV_per_angstrom": 0.111, "dopants": {"Lu": {"effective_coordination_number": 5.01, "oxygen_bond_angstrom": 2.188, "share_of_its_oxygens_on_Si": 0.36, "share_of_its_oxygens_on_Hf": 0.73}, "Tl": {"effective_coordination_number": 4.07, "oxygen_bond_angstrom": 2.638, "share_of_its_oxygens_on_Si": 0.65, "share_of_its_oxygens_on_Hf": 0.6}}, "Si_O_Si_bridges": 43, "oxygens_on_one_Si": 10, "O_O_bonds": 0}, "structure_from_the_learned_potentials": {"cell_angstrom": [10.5, 10.5, 29.0], "elements": "O Si O Si O O Si Si O Si O Si O O O O Si O O O O Si Si O O O Si O O O O O Si O O O O Si O O O O Si O O Si Si Si O O O Si O O Si O O O O O O Si Si O O O O O Si Si Si Si O O O O O Hf O Hf O Hf O O O O Hf O O O Hf O O O Hf Hf O O O O O Hf O O O Hf O O O O O Hf Hf Hf Hf Hf Hf O O Hf O O O O Hf Hf O Hf O O Hf O Hf O O O O Hf Hf Hf O O O O O O Tl Tl Tl O Tl Tl Lu Lu O O O Tl", "tags": "11000111100000111010100001100110101010001001010000001100100111111111110012121112111122121221121111122122122212211212212221221212222211112212121111111111111111", "positions_angstrom": [[7.342, 2.978, 12.118], [7.6, 3.683, 10.681], [5.775, 4.204, 5.538], [0.482, 7.724, 6.181], [7.397, 4.171, 7.548], [2.913, 3.836, 10.025], [5.5, 0.091, 10.833], [3.987, 7.055, 11.966], [0.628, 7.276, 13.805], [7.151, 4.893, 6.101], [1.87, 5.605, 8.416], [2.647, 4.184, 8.427], [4.549, 8.046, 6.439], [10.038, 4.964, 7.412], [7.005, 2.657, 9.61], [5.381, 6.994, 11.128], [6.328, 6.544, 9.876], [0.224, 9.252, 5.636], [7.54, 7.654, 9.726], [6.677, 8.81, 7.552], [5.279, 1.653, 11.274], [1.114, 0.074, 6.089], [10.056, 5.0, 5.781], [2.691, 8.866, 8.342], [0.391, 0.531, 7.457], [0.989, 4.708, 11.533], [2.526, 4.236, 11.594], [0.072, 7.45, 7.756], [1.223, 1.496, 5.308], [10.14, 6.156, 9.887], [6.715, 9.833, 14.756], [8.544, 4.627, 5.277], [2.82, 9.193, 9.948], [0.797, 4.043, 5.301], [2.646, 3.286, 12.877], [3.434, 2.932, 5.592], [6.765, 10.175, 9.862], [5.918, 7.465, 7.07], [4.088, 4.281, 7.691], [10.306, 6.548, 5.299], [2.423, 8.261, 15.719], [8.363, 1.619, 7.642], [0.286, 5.98, 8.437], [6.932, 5.129, 10.357], [2.669, 10.062, 6.142], [9.641, 6.611, 13.703], [9.507, 0.617, 8.265], [7.537, 9.067, 8.897], [5.611, 6.534, 8.362], [2.092, 7.518, 6.129], [8.942, 9.605, 8.369], [4.738, 3.371, 6.495], [9.206, 3.844, 10.605], [9.714, 1.033, 9.791], [7.131, 2.637, 8.032], [1.788, 3.089, 7.554], [9.278, 5.765, 12.376], [5.706, 2.26, 7.265], [6.842, 6.506, 6.133], [9.672, 5.776, 15.104], [4.157, 10.119, 10.082], [5.585, 10.39, 13.802], [3.9, 8.377, 15.001], [5.212, 3.935, 13.028], [3.336, 5.578, 12.104], [3.033, 7.958, 11.035], [5.733, 1.5, 13.8], [1.475, 9.866, 10.428], [5.805, 2.553, 12.566], [10.032, 5.124, 11.119], [1.808, 2.898, 5.917], [3.081, 8.616, 6.777], [9.594, 0.103, 14.447], [2.03, 8.98, 23.719], [0.782, 3.128, 18.462], [5.531, 8.978, 23.715], [5.852, 7.724, 19.124], [0.084, 6.706, 19.608], [7.34, 0.012, 18.082], [3.781, 2.58, 23.281], [9.078, 0.019, 20.063], [4.0, 1.308, 19.393], [7.008, 5.159, 17.868], [4.128, 0.122, 17.779], [3.784, 4.05, 21.89], [7.283, 4.049, 21.9], [7.303, 6.239, 19.524], [2.039, 6.537, 23.664], [7.623, 8.489, 16.918], [0.28, 4.053, 21.903], [7.28, 2.576, 23.286], [4.079, 7.398, 13.622], [5.533, 0.105, 20.095], [9.03, 6.536, 23.671], [3.965, 6.772, 19.606], [2.039, 4.57, 17.978], [3.859, 5.64, 17.984], [3.288, 8.356, 18.834], [2.012, 5.661, 19.908], [2.034, 3.728, 23.711], [7.285, 1.324, 21.7], [5.735, 9.173, 17.752], [3.789, 6.578, 21.705], [0.273, 1.327, 21.705], [3.432, 3.121, 18.589], [5.533, 5.167, 22.188], [0.278, 9.298, 21.906], [7.284, 6.576, 21.709], [9.067, 5.336, 20.097], [3.779, 9.298, 21.899], [9.029, 3.727, 23.719], [0.828, 6.801, 15.859], [5.226, 4.112, 17.938], [3.782, 7.829, 23.292], [8.527, 9.152, 15.141], [0.28, 7.832, 23.299], [9.031, 5.168, 22.195], [0.05, 0.358, 17.868], [5.532, 1.284, 23.651], [7.281, 7.828, 23.295], [3.78, 1.323, 21.7], [5.839, 2.447, 18.949], [7.283, 9.296, 21.901], [5.532, 6.534, 23.665], [0.115, 1.534, 19.468], [0.279, 2.58, 23.289], [8.829, 2.508, 19.308], [5.532, 10.412, 22.182], [0.283, 6.579, 21.714], [9.029, 8.979, 23.723], [2.029, 10.415, 22.188], [5.528, 3.726, 23.712], [9.179, 9.288, 18.216], [4.982, 8.106, 16.169], [0.453, 5.962, 17.765], [0.545, 8.529, 19.019], [2.029, 1.288, 23.656], [9.029, 10.416, 22.189], [7.324, 1.275, 19.614], [2.034, 5.169, 22.189], [5.512, 5.296, 20.082], [9.027, 1.285, 23.662], [2.08, 5.112, 15.928], [8.714, 7.692, 19.338], [4.875, 3.886, 16.054], [8.492, 7.739, 13.78], [9.628, 2.361, 13.809], [1.322, 9.872, 13.565], [1.141, 1.634, 10.821], [2.084, 0.551, 19.76], [6.728, 6.032, 15.389], [9.704, 9.329, 11.118], [3.687, 4.419, 14.374], [1.994, 9.647, 17.895], [5.695, 9.822, 12.268], [4.139, 9.892, 14.411], [10.164, 8.466, 16.444], [9.065, 3.612, 17.106]]}, "structure_after_r2SCAN": {"cell_angstrom": [10.5, 10.5, 29.0], "elements": "O Si O Si O O Si Si O Si O Si O O O O Si O O O O Si Si O O O Si O O O O O Si O O O O Si O O O O Si O O Si Si Si O O O Si O O Si O O O O O O Si Si O O O O O Si Si Si Si O O O O O Hf O Hf O Hf O O O O Hf O O O Hf O O O Hf Hf O O O O O Hf O O O Hf O O O O O Hf Hf Hf Hf Hf Hf O O Hf O O O O Hf Hf O Hf O O Hf O Hf O O O O Hf Hf Hf O O O O O O Tl Tl Tl O Tl Tl Lu Lu O O O Tl", "tags": "11000111100000111010100001100110101010001001010000001100100111111111110012121112111122121221121111122122122212211212212221221212222211112212121111111111111111", "positions_angstrom": [[7.469, 2.891, 12.043], [7.678, 3.66, 10.62], [5.775, 4.204, 5.538], [0.482, 7.724, 6.181], [7.397, 4.171, 7.548], [2.996, 3.856, 9.992], [5.562, 0.033, 10.832], [4.011, 6.946, 11.884], [0.764, 7.182, 13.5], [7.151, 4.893, 6.101], [1.87, 5.605, 8.416], [2.647, 4.184, 8.427], [4.549, 8.046, 6.439], [10.038, 4.964, 7.412], [6.989, 2.645, 9.599], [5.413, 6.894, 11.088], [6.377, 6.508, 9.843], [0.224, 9.252, 5.636], [7.553, 7.648, 9.708], [6.677, 8.81, 7.552], [5.302, 1.598, 11.184], [1.114, 0.074, 6.089], [10.056, 5.0, 5.781], [2.691, 8.866, 8.342], [0.391, 0.531, 7.457], [1.016, 4.581, 11.505], [2.566, 4.153, 11.555], [0.072, 7.45, 7.756], [1.223, 1.496, 5.308], [10.187, 6.148, 9.901], [6.838, 9.989, 14.803], [8.544, 4.627, 5.277], [2.853, 9.089, 9.956], [0.797, 4.043, 5.301], [2.733, 3.113, 12.762], [3.434, 2.932, 5.592], [6.802, 10.187, 9.833], [5.918, 7.465, 7.07], [4.088, 4.281, 7.691], [10.306, 6.548, 5.299], [2.648, 8.228, 15.548], [8.363, 1.619, 7.642], [0.286, 5.98, 8.437], [7.045, 5.118, 10.305], [2.669, 10.062, 6.142], [9.75, 6.578, 13.516], [9.507, 0.617, 8.265], [7.537, 9.067, 8.897], [5.611, 6.534, 8.362], [2.092, 7.518, 6.129], [8.942, 9.605, 8.369], [4.738, 3.371, 6.495], [9.279, 3.778, 10.448], [9.724, 1.028, 9.789], [7.131, 2.637, 8.032], [1.788, 3.089, 7.554], [9.279, 5.617, 12.306], [5.706, 2.26, 7.265], [6.842, 6.506, 6.133], [9.815, 5.795, 14.94], [4.224, 9.956, 10.15], [5.715, 10.469, 13.786], [4.117, 8.345, 14.831], [5.309, 3.969, 12.649], [3.316, 5.504, 12.131], [3.032, 7.764, 10.911], [5.756, 1.582, 13.714], [1.549, 9.78, 10.528], [5.891, 2.534, 12.403], [10.079, 5.033, 11.054], [1.808, 2.898, 5.917], [3.081, 8.616, 6.777], [9.657, 0.08, 13.94], [2.512, 8.853, 23.229], [1.282, 2.989, 17.926], [6.012, 8.851, 23.225], [6.313, 7.64, 18.756], [0.52, 6.613, 19.168], [7.851, 0.009, 17.561], [4.263, 2.454, 22.791], [9.548, -0.076, 19.592], [4.455, 1.262, 18.962], [7.453, 5.066, 17.398], [4.535, 0.163, 17.315], [4.265, 3.923, 21.4], [7.765, 3.922, 21.409], [7.771, 6.176, 19.032], [2.521, 6.41, 23.173], [7.921, 8.33, 16.651], [0.762, 3.926, 21.412], [7.762, 2.449, 22.795], [4.209, 7.404, 13.467], [6.02, -0.052, 19.545], [9.512, 6.409, 23.18], [4.455, 6.727, 19.138], [2.473, 4.51, 17.576], [4.302, 5.597, 17.528], [3.857, 8.397, 18.471], [2.459, 5.573, 19.438], [2.516, 3.602, 23.221], [7.766, 1.197, 21.209], [6.13, 9.184, 17.452], [4.271, 6.451, 21.214], [0.755, 1.2, 21.214], [3.876, 3.096, 18.275], [6.015, 5.04, 21.697], [0.76, 9.172, 21.415], [7.765, 6.45, 21.218], [9.519, 5.236, 19.616], [4.261, 9.171, 21.408], [9.51, 3.601, 23.229], [1.058, 6.771, 15.54], [5.664, 4.039, 17.581], [4.264, 7.702, 22.801], [8.677, 9.182, 14.849], [0.762, 7.705, 22.808], [9.512, 5.042, 21.704], [0.521, 0.26, 17.419], [6.014, 1.158, 23.161], [7.763, 7.702, 22.805], [4.261, 1.196, 21.209], [6.288, 2.378, 18.576], [7.765, 9.169, 21.41], [6.014, 6.407, 23.174], [0.6, 1.451, 18.989], [0.761, 2.454, 22.799], [9.326, 2.435, 18.874], [6.014, 10.285, 21.692], [0.765, 6.452, 21.223], [9.51, 8.853, 23.233], [2.511, 10.289, 21.698], [6.01, 3.599, 23.221], [9.602, 9.195, 17.797], [5.246, 8.056, 15.928], [0.772, 5.793, 17.363], [1.03, 8.367, 18.426], [2.511, 1.162, 23.165], [9.511, 10.289, 21.698], [7.821, 1.221, 19.127], [2.516, 5.042, 21.699], [5.985, 5.193, 19.598], [9.509, 1.158, 23.172], [2.393, 5.134, 15.547], [9.198, 7.636, 18.984], [5.197, 3.728, 15.738], [8.611, 7.734, 13.54], [9.843, 2.37, 13.421], [1.538, 9.927, 13.358], [1.317, 1.6, 10.478], [2.542, 0.462, 19.341], [6.889, 6.048, 15.04], [9.682, 9.327, 11.124], [3.895, 4.246, 14.174], [2.48, 9.602, 17.468], [5.917, 9.852, 12.278], [4.27, 9.896, 14.306], [10.373, 8.485, 15.953], [9.49, 3.555, 16.605]]}, "run_times": ["melt and quench of 2 cells with the learned potential PET-MAD, 64 runs (158 atoms): 1,978 to 5,809 s each on 4 vCPUs (AMD EPYC, Intel Xeon).", "r²SCAN relaxation, 126 runs (158 atoms): 113 to 1,008 s each on 16 vCPUs (AMD EPYC, Intel Xeon).", "HSE06 single point, 3 runs (158 atoms): 393 to 486 s each on 16 vCPUs (AMD EPYC)."]}